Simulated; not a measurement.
{"formula": "PrCrO4", "space_group": "I4_1/amd", "property": "altermagnetism and spin splitting", "method": {"name": "r²SCAN+U (U = 1 eV on Cr)", "program": "our DFT code", "known_error": "Its classing of a given order agreed with a second analysis for all 137 antiferromagnets in our tests, so it is as sure as the calculated order and structure."}, "notes": ["The class leaves out the moments of the 4f electrons that are held in the core, and so holds only while those have no order of their own.", "The remaining notes are on the crystal's structure and ground state.", "Pr is calculated as trivalent, with its 4f electrons held in the core, so their moment and levels are left out. Its PAW file is pslibrary's, regenerated with an added f projector that was set by agreement with VASP.", "Pr's filled 4f level can really lie above the anions' bands, and narrow the gap greatly.", "r²SCAN+U can choose the wrong magnetic order, or give one to a crystal that really has none."], "values": {"is_altermagnet_without_4f_moments": false, "largest_spin_moment_within_a_sphere_without_4f_moments_μB": 0.75}, "structure": {"origin_choice": 2, "cell": {"a": 7.38, "c": 6.451}, "sites": [["Pr", "4a", 0, 0.75, 0.125], ["Cr", "4b", 0, 0.25, 0.375], ["O", "16h", 0, 0.074, 0.2056]], "relaxed_in": "r²SCAN+U (U = 1 eV on Cr)", "starting_structure": "a measured one from the Crystallography Open Database"}, "ground_state": {"method": "r²SCAN+U", "program": "our DFT code", "energy_above_hull_meV_per_atom": 1, "magnetic_order_without_4f_moments": "antiferromagnetic"}, "notes_on_the_results": {"notes": ["In the calculated order, spins are opposed in all of the Cr–Cr pairs at 4.03 Å. The real crystal's pattern can be another.", "It isn't an altermagnet, since an inversion takes one spin's atoms to the other's, which makes the two spins' bands the same at every k-point. None of the orders that were searched is one.", "The remaining notes are on the crystal's structure and ground state.", "In our tests on oxides of tetravalent or pentavalent Cr, so narrow a gap in r²SCAN with a U was typically a quarter of HSE06's. So it may be several times too narrow, though the only one that we could set against measurement was too wide."]}}